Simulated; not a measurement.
{"property": "binding of a point defect to a dislocation", "host": "SiC", "host_structure": "zinc-blende", "dislocation": "30° Shockley partial", "burgers_vector": "1/6⟨112⟩, 1.78 Å long", "line": "⟨110⟩", "glide_plane": "{111}", "core": "Si core", "form": "glide set, with its core atoms paired along the line", "defect": "N in place of C", "series": ["Substitutes for C, and its vacancy, at the 30° Shockley partial (Si core) in 3C-SiC, by defect", "N in place of C at the dislocations of 3C-SiC, by dislocation"], "definition": "The defect's energy in the perfect crystal less that at its best place found at the core, each over the same cell without it, so that a positive value means attraction. The defect is defined by the atoms added and removed, and may take any shape. The main value has the Fermi level at the middle of each method's own gap, and on each side the charge that HSE06 makes stable there, among those found. The cores' own bands keep their filling.", "cell": "A periodic cell of 576 atoms, 12.3 Å long along the line, has two straight dislocations of opposite sign, joined by a ribbon of intrinsic stacking fault. Each lies 15 Å from the nearest other, and the cell was strained to cancel its mean stress, except along the line. The two cores are chemically unlike. One dislocation takes the defect.", "method": "Plane-wave PAW DFT in our DFT code, at 0 K, with no vibrations or spin–orbit coupling. Every run has a cutoff of 330 eV (the middle of its fade, and below the program's default for many elements) and Gaussian smearing of 0.01 eV. r²SCAN relaxed the structures, at its own lattice. The values in HSE06 and a dielectric-dependent r²SCAN hybrid (15.3% exact exchange, which is 1/ε∞ in r²SCAN) are single points on those. Each supercell's energy follows our DFT code's search for lower electronic states, magnetic ones included. The reference is a perfect supercell of 576 atoms with the same length along the line. Forces are under 0.02 eV/Å, at the k-point (¼, ¼, ¼). Charged cells have Kumagai and Oba's correction, with r²SCAN's static permittivity (a mean of 9.8), and the two cells are aligned by the potential at the atoms farthest from the cores. A charge counts only where our own test finds its carriers bound to the defect, and not spread through the cell or along a core. A carrier that only a hybrid's own relaxation would trap is missed.", "search": "At the core the learned potential PET-MAD made 66 relaxations, from unlike sites and from random leaps. At each charge of the main search another learned potential relaxed 43 starts. DFT relaxed 19 structures: the lowest of those and some sites picked for their strain or bonding, and at other charges its own lowest and some with a bond opened. The perfect crystal was searched likewise, with 3 in DFT.", "known_errors": "This kind of calculation missed its small check against measurements. In Si, r²SCAN binds neutral O 44% and neutral B 90% more strongly than measured, and neutral Au 53% more weakly, though measurements average over sites. A weaker check of sites, mostly against images of nitride alloys, passed with 9 of 10: in eight cases in GaN, AlN and diamond (four from one experiment) r²SCAN puts the solute on the observed side of the core, as its size alone would, and in GaN it picks the dislocation that gathers more Al, but not the one that gathers more Mg. Binding energies in other hosts, and the charge levels, are unchecked. In 15 repeats, a cell with 1.8 times the atoms changed r²SCAN's binding by 0.025 eV (3%) on average, and by up to 0.08 eV (20%) for a charged dopant in GaAs. In 5, a longer line changed it by 0.016 eV (1%) on average. In 29 random cases, two searches from different seeds, one twice as wide and neither with exchanges of atoms, gave main values within 0.05 eV in 25. For a vacancy and an interstitial in SiC they differed by 0.6 and 0.7 eV (19 and 66%). In 6 cases the energy at some charge differed by over 0.1 eV, so the other charges and the levels are less sure. On 67 bindings in 14 semiconductors, r²SCAN in VASP differed by 0.024 eV (2%) on average, and at most by 0.18 eV (43%), for Cu in InP. That leaves out five in which VASP ended in another spin state, and those in which it gave no value. In 58 tests of r²SCAN, PBEsol and RPBE on small cells, these settings gave forces within 0.5% of those at 600 eV with the default cores.", "charge": {"at_the_core": 1, "in_the_perfect_crystal": 1}, "binding_energy_eV": {"r²SCAN": 0.28, "HSE06": 0.28, "dielectric-dependent r²SCAN hybrid": 0.29}, "agreement": "All find attraction. They span 0.01 eV, or 4% of their mean size.", "by_charge": {"+2": {"r²SCAN at the core": "4 Si at 1.84–1.93 Å, 1.0 μB, but not stable while the clean core is neutral, so the core itself may hold these carriers", "r²SCAN in the perfect crystal": "not calculated"}, "+1": {"r²SCAN at the core": "4 Si at 1.84–1.92 Å, 0.0 μB", "r²SCAN in the perfect crystal": "4 Si at 1.91 Å, 0.0 μB", "binding_eV": {"r²SCAN": 0.28, "HSE06": 0.28}}, "0": {"r²SCAN at the core": "leaves electrons in a band", "r²SCAN in the perfect crystal": "leaves electrons in a band"}, "−1": {"r²SCAN at the core": "leaves electrons in a band", "r²SCAN in the perfect crystal": "leaves electrons in a band"}}, "charge_levels": {"about": "Transitions between the charges that count, in eV above the perfect crystal's valence edge, so with no shallow, hydrogen-like ones. HSE06 has only the charges that r²SCAN makes stable in or near its gap, at the core or in the crystal. The core's are given only within the window in which the clean core stays neutral, as judged by the clean array's bands and by opening a bond to trap two carriers.", "r²SCAN": {"crystal's_gap": 1.72, "in_the_perfect_crystal": "none found", "window": [0.49, 1.72], "at_the_core": "none found", "binding_eV_with_the_Fermi_level_at_the_window's_ends": [0.28, 0.28]}, "HSE06": {"crystal's_gap": 2.23, "in_the_perfect_crystal": "none found", "window": [0.77, 2.23], "at_the_core": "none found", "binding_eV_with_the_Fermi_level_at_the_window's_ends": [0.28, 0.28]}}, "by_place": {"about": "r²SCAN's binding at each unlike place that it relaxed, with the charge +1 there and in the perfect crystal.", "columns": ["x from the core's middle (Å)", "y", "the clean site's volume (% over the crystal's)", "nearest atoms", "binding (eV)"], "rows": [[0.1, 2.4, -3.0, "4 Si at 1.84–1.92 Å", 0.28], [0.1, 2.4, -2.5, "4 Si at 1.86–1.91 Å", 0.26], [-1.6, -0.2, -1.8, "4 Si at 1.84–1.93 Å", 0.11], [2.7, 2.3, 0.6, "4 Si at 1.86–1.94 Å", 0.1], [6.8, -7.8, 0.2, "4 Si at 1.91–1.92 Å", -0.02, "between the dislocations"], [-1.5, -0.2, 5.5, "4 Si at 1.89–1.97 Å", -0.12], [1.7, -0.2, 6.8, "4 Si at 1.90–1.97 Å", -0.2], [-0.3, -2.7, 6.6, "4 Si at 1.83–2.14 Å", -0.23]]}, "structures_in_r²SCAN": {"about": "Of the main states. Atoms are given in Å from the guest, with z along the line, and at the core y normal to {111}. The crystal's nearest neighbours are 1.89 Å apart. A Löwdin charge depends on its basis, and suits only a comparison of the two places.", "clean_core": {"period_ang": 6.16, "in_6.16_ang_of_line": {"rings_of_3_4_5_or_7_atoms": {"5": 3}, "atoms_without_their_four_usual_neighbours": {"Si bonded to 3 C and 1 Si": 2}}, "shortest_and_longest_bonds_ang": {"Si–C": [1.84, 2.0], "Si–Si": [2.37, 2.37]}, "least_and_greatest_bond_angle_deg": [91, 124]}, "at_the_core": {"ang_from_the_core's_middle": 2.4, "side": "the extra half-plane's (compressed)", "clean_site's_Voronoi_volume_percent_over_the_crystal's": -3.0, "clean_site's_neighbours": {"Si": 4}, "electron's_potential_energy_at_the_clean_site_over_the_far_atoms'_eV": 0.22, "nearest_atoms": "4 Si at 1.84–1.92 Å", "ang_off_its_site": 0.0, "host_atoms_that_moved_over_0.3_bonds": 0, "Lowdin_charge_e": -0.87, "moment_added_to_the_cell_muB": 0.0, "charge_correction_eV": 0.1, "atoms": ["N 0.00 0.00 0.00", "Si -0.86 0.56 -1.53", "Si -0.02 -1.82 0.35", "Si 1.79 0.55 -0.12", "Si -0.88 0.60 1.60", "C -2.57 -0.13 -1.38", "C 2.60 -0.12 1.38", "C -0.86 2.41 -1.51", "C 1.78 2.40 -0.09", "C -0.87 2.43 1.55", "C 1.53 -2.61 -0.31", "C 0.03 -0.02 -3.05", "C -2.58 -0.13 1.67", "C 0.03 0.00 3.08", "C 2.61 -0.12 -1.68", "C -1.66 -2.64 0.23", "Si 0.02 -1.81 2.71"]}, "in_the_perfect_crystal": {"nearest_atoms": "4 Si at 1.91 Å", "ang_off_its_site": 0.0, "host_atoms_that_moved_over_0.3_bonds": 0, "Lowdin_charge_e": -0.86, "moment_added_to_the_cell_muB": 0.0, "charge_correction_eV": 0.1, "atoms": ["N 0.00 0.00 0.00", "Si 0.00 -1.91 0.00", "Si 1.80 0.64 0.00", "Si -0.90 0.64 1.56", "Si -0.90 0.64 -1.56", "C -0.88 2.50 -1.53", "C 0.88 -2.50 -1.53", "C 0.88 -2.50 1.53", "C -0.88 2.50 1.53", "C 2.65 0.00 1.53", "C -2.65 0.00 1.53", "C 2.65 0.00 -1.53", "C -2.65 0.00 -1.53", "C 1.76 2.50 0.00", "C -1.77 -2.50 0.00", "C 0.00 0.00 3.06", "C 0.00 0.00 -3.06"]}}, "run_times": ["r²SCAN relaxation of the host alone in the dipole's cell, with a search for lower electronic states, in our DFT code (576 atoms): 290 s on 16 vCPUs (AMD EPYC).", "a search of a defect's sites and shapes, with the learned potential PET-MAD, 2 runs (576 atoms): 288 to 351 s each on 16 vCPUs (AMD EPYC).", "r²SCAN relaxation of the defect in the dipole's cell, with a search for lower electronic states, in our DFT code, 19 runs (576 atoms): 18 to 49 s each on one H100.", "relaxations with a learned potential, and not DFT, 7 runs (576 atoms): 4 to 10 s each on one shared H100.", "HSE06 single point of the defect in the dipole's cell, with a search for lower electronic states, in our DFT code, 2 runs (576 atoms): 30 s each on one H100.", "HSE06 single point of the host alone in the dipole's cell, with a search for lower electronic states, in our DFT code (576 atoms): 27 s on one H200.", "r²SCAN relaxation of carriers that the clean core traps, in the dipole's cell, with a search for lower electronic states, in our DFT code, 2 runs (576 atoms): 298 to 303 s each on 16 vCPUs (AMD EPYC).", "HSE06 single point of carriers that the clean core traps, in the dipole's cell, with a search for lower electronic states, in our DFT code (576 atoms): 28 s on one H200.", "dielectric-dependent r²SCAN hybrid single point of the defect in the dipole's cell, with a search for lower electronic states, in our DFT code (576 atoms): 40 s on one H100.", "dielectric-dependent r²SCAN hybrid single point of the host alone in the dipole's cell, with a search for lower electronic states, in our DFT code (576 atoms): 38 s on one H200.", "r²SCAN relaxation of the host alone in the perfect supercell, with a search for lower electronic states, in our DFT code (576 atoms): 245 s on 16 vCPUs (AMD EPYC).", "r²SCAN relaxation of the defect in the perfect supercell, with a search for lower electronic states, in our DFT code, 3 runs (576 atoms): 257 to 796 s each on 16 vCPUs (AMD EPYC).", "HSE06 single point of the defect in the perfect supercell, with a search for lower electronic states, in our DFT code (576 atoms): 30 s on one H200.", "HSE06 single point of the host alone in the perfect supercell, with a search for lower electronic states, in our DFT code (576 atoms): 29 s on one H200.", "dielectric-dependent r²SCAN hybrid single point of the defect in the perfect supercell, with a search for lower electronic states, in our DFT code (576 atoms): 43 s on one H200.", "dielectric-dependent r²SCAN hybrid single point of the host alone in the perfect supercell, with a search for lower electronic states, in our DFT code (576 atoms): 36 s on one H200."]}